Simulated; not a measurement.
{"formula": "Ti4Rh2In5", "space_group": "P2/m", "property": "plasma frequency and Fermi velocity", "method": {"name": "r²SCAN", "program": "The DFT code and BoltzTraP2 26.3.1", "known_error": "In our tests on 28 metals, its plasma frequencies missed the measured ones by 13% in the median and were mostly too high, most of all in the magnets Fe and FeSn, at 1.7 and 2.6 times the measured."}, "notes": ["BoltzTraP2 interpolated the bands from 2821 irreducible k-points. The sums over the Fermi surface are at 300 K, without spin–orbit coupling. The plasma frequency is Drude's, unscreened. All electrons are taken to have one mean free path λ, which isn't calculated. Correlations that make electrons heavier are left out.", "These are the figures of the magnetic order that is given, and can change much with that order."], "caution": "The crystal's structure or ground state is in some doubt; see the notes after the results.", "values": {"plasma_frequency_eV": 2.24, "rms_fermi_velocity_1e5_m_per_s": 3.16, "resistivity_times_mean_free_path_1e-16_ohm_m2": 33.1, "lowest_plasma_frequency_eV": 1.56, "highest_plasma_frequency_eV": 2.74, "resistivity_times_mean_free_path_along_best_axis_1e-16_ohm_m2": 23.1, "resistivity_times_mean_free_path_along_worst_axis_1e-16_ohm_m2": 64.6}, "structure": {"cell": {"a": 7.436, "b": 3.046, "c": 9.123, "beta": 94.33}, "sites": [["Ti", "2m", 0.3041, 0, 0.1486], ["Ti", "2m", 0.2934, 0, 0.5687], ["Rh", "2n", 0.4157, 0.5, 0.3621], ["In", "1b", 0, 0.5, 0], ["In", "2n", 0.033, 0.5, 0.334], ["In", "2n", 0.3506, 0.5, 0.8643]], "relaxed_in": "r²SCAN", "starting_structure": "a calculated one, made by putting other elements into a structure from the Materials Project or the Crystallography Open Database and relaxing it with the learned potential PET-OMat"}, "ground_state": {"method": "r²SCAN", "program": "dft", "energy_above_hull_meV_per_atom": 27, "magnetic_order": "antiferromagnetic", "kind_of_order_is_decided_in_this_method": false}, "notes_on_the_results": {"notes": ["The plasma frequency is 2.74 eV along b, 2.27 at 19° from the normal to the ab plane and 1.56 at 19° from a, with a root mean square of 2.24. On their own k-mesh, these sums have 0.36 states per eV and atom at the Fermi level.", "The resistivity times λ is 23.1 × 10⁻¹⁶ Ω m² along b, 31.5 at 15° from [101] and 64.6 at 22° from a, with a harmonic mean of 33.1.", "The remaining notes are on the crystal's structure and ground state.", "The magnetic order is undecided, since the lowest states are too close to rank with confidence. Only some starts reach its moments, and DFT often gives such a metal moments that the real one lacks, so this one's may not be real."]}, "run_times": {"this_property": ["r²SCAN single point with band energies, 17 runs (22 atoms, 220 k-points, spin-polarised): from 67 s (bands at 55 k-points) to 3.5 min (bands at 320 k-points) on 16 vCPUs (AMD EPYC), summing to 41 min.", "BoltzTraP2, band interpolation and Boltzmann transport, 5 runs (22 atoms, 26 bands): from 5 s (55 irreducible k-points) to 43 s (2,821 irreducible k-points) on 4 vCPUs, summing to 67 s.", "Together these used 11 vCPU-hours."]}}